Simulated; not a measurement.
{"formula": "Rb3CuS2", "space_group": "R-3c", "property": "spin–orbit splittings at the band edges", "method": {"name": "r²SCAN with spin–orbit coupling", "program": "dft", "known_error": "In our tests on 11 semiconductors with no atom heavier than tellurium, r²SCAN's split-off energies were typically 5% under the measured ones (in Carrier and Wei, arXiv:cond-mat/0403409), while its gaps are usually too narrow, and its spin splittings have had only one test against measurement (Sakano et al., arXiv:1205.3005)."}, "notes": ["The bands, and so the gap, were made self-consistent with spin–orbit coupling, with no atom moved.", "The crystal has an inversion, which with time reversal keeps every level twofold, so no band's spins are split.", "The remaining notes are on the crystal's structure and ground state.", "r²SCAN+rVV10 puts Cu's and Ag's filled d levels too high, so such a compound's gap is typically 0.6 to 1.1 eV too narrow, and can close."], "caution": "The crystal's structure or ground state is in some doubt; see the notes after the results.", "structure": {"cell": {"a": 8.961, "c": 17.361}, "sites": [["Rb", "18e", 0.2798, 0, 0.25], ["Cu", "6b", 0, 0, 0], ["S", "12c", 0, 0, 0.1221]], "relaxed_in": "r²SCAN+rVV10", "starting_structure": "a calculated one, made by putting other elements into a structure from the Materials Project or the Crystallography Open Database and relaxing it with the learned potential PET-OMat"}, "values": {"r²SCAN_gap_without_the_coupling_eV": 2.34, "r²SCAN_gap_with_the_coupling_eV": 2.3, "valence_top_at": "Γ", "conduction_bottom_at": "Γ", "valence_spin_splitting_meV": 0, "valence_spin_splitting_coefficient_α_eV_Å": 0, "conduction_spin_splitting_meV": 0, "conduction_spin_splitting_coefficient_α_eV_Å": 0}, "ground_state": {"method": "r²SCAN+rVV10", "program": "dft", "energy_above_hull_meV_per_atom": 0, "magnetic_order": "none"}, "notes_on_the_results": {"notes": ["Without the coupling, neither edge is a threefold level that lies clear of the other bands, so no split-off energy is given.", "The remaining notes are on the crystal's structure and ground state.", "Learned potentials relaxed some other structures of this formula and put them higher, and DFT didn't calculate them, so one may still be lower."]}, "run_times": {"this_property": ["r²SCAN single point, 2 runs (12 atoms): 10 s (3×3×3 k-mesh) and 17 s (5×5×5 k-mesh) on 4 vCPUs (Intel Xeon).", "r²SCAN single point with band energies, 2 runs (12 atoms, 3×3×3 k-mesh): 14 s (bands at 3 k-points) and 23 s (bands at 42 k-points) on 4 vCPUs (Intel Xeon).", "r²SCAN+SOC single point with band energies (12 atoms, 3×3×3 k-mesh, with a search for the band edges over many further k-points): 6 s on 16 vCPUs (AMD EPYC).", "Together these used 5.9 vCPU-minutes."]}}